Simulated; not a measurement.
{"formula": "SiO2", "space_group": "I-42d", "property": "Seebeck coefficient against doping and temperature", "of": {"carriers": "holes"}, "method": {"name": "Boltzmann equation at a constant relaxation time, on HSE06's bands with spin–orbit coupling, as our own script fitted them to its levels and r²SCAN's", "program": "The DFT code and BoltzTraP2 26.3.1"}, "notes": ["BoltzTraP2 interpolated the bands from 95 k-points that symmetry leaves distinct, and misses further points near the edges by about 1 meV.", "Each mass is that of one parabolic band with as many holes and the same conductivity or Seebeck coefficient.", "The values without an axis are for grains of all orientations side by side.", "While one sign of carrier conducts, the coefficient depends on how the relaxation time changes with energy, and not on its length. The second set of values has scattering in proportion to the density of states, which in doped crystals missed measurements by more, nearly always falling short, and sometimes had the wrong sign.", "Doping only moves the Fermi level in the static crystal's bands, which is crude at 10²¹ per cm³. Phonon drag and polarons are left out, and whether the crystal can be so doped or so heated isn't calculated.", "The remaining notes are on the crystal's structure and ground state.", "A real form can lie above another if it is made at high pressure or temperature. DFT can also misrank two forms, as r²SCAN puts rutile above anatase, and hcp Co above bcc.", "The gap in r²SCAN is typically 20 to 30% too narrow, by our tests."], "caution": "Some of these results are doubtful; see the notes after them.", "values": {"net_doping_per_cm3": [1e+18, 1e+19, 1e+20, 1e+21], "seebeck_coefficient_microvolt_per_K": {"300 K": [730, 532, 336, 161], "600 K": [843, 644, 447, 256], "900 K": [893, 695, 497, 301]}, "seebeck_coefficient_with_scattering_by_density_of_states_microvolt_per_K": {"300 K": [647, 449, 256, 88], "600 K": [764, 566, 369, 184], "900 K": [842, 644, 446, 257]}, "seebeck_coefficient_by_axis_microvolt_per_K": {"a": {"300 K": [738, 540, 344, 170], "600 K": [853, 654, 457, 266], "900 K": [902, 704, 506, 310]}, "c": {"300 K": [718, 520, 324, 148], "600 K": [825, 626, 429, 238], "900 K": [875, 677, 479, 283]}}, "conductivity_over_relaxation_time_1e18_per_ohm_m_s": {"300 K": [0.0067, 0.067, 0.66, 6.0], "600 K": [0.005, 0.05, 0.5, 4.8], "900 K": [0.0042, 0.042, 0.42, 4.1]}, "conductivity_over_relaxation_time_by_axis_1e18_per_ohm_m_s": {"a": {"300 K": [0.0059, 0.059, 0.59, 5.5], "600 K": [0.0048, 0.048, 0.48, 4.6], "900 K": [0.0042, 0.042, 0.42, 4.1]}, "c": {"300 K": [0.0082, 0.082, 0.8, 7.0], "600 K": [0.0054, 0.054, 0.54, 5.0], "900 K": [0.0042, 0.042, 0.41, 4.0]}}, "fermi_level_below_the_valence_band_top_eV": {"300 K": [-0.15, -0.09, -0.03, 0.05], "600 K": [-0.37, -0.25, -0.13, -0.01], "900 K": [-0.62, -0.44, -0.26, -0.08]}, "conductivity_mass_in_electron_masses": {"300 K": [4.2, 4.2, 4.3, 4.7], "600 K": [5.6, 5.6, 5.6, 5.9], "900 K": [6.7, 6.7, 6.7, 6.9]}, "seebeck_mass_in_electron_masses": {"300 K": [6.2, 6.2, 6.3, 6.8], "600 K": [7.5, 7.5, 7.5, 7.7], "900 K": [7.4, 7.4, 7.4, 7.4]}, "highest_power_factor_over_relaxation_time_1e10_W_per_m_K2_s": {"300 K": 16, "600 K": 31, "900 K": 37}, "doping_at_that_power_factor_per_cm3": {"300 K": 1e+21, "600 K": 1e+21, "900 K": 1e+21}, "seebeck_coefficient_at_that_power_factor_microvolt_per_K": {"300 K": 161, "600 K": 256, "900 K": 301}, "gap_of_these_bands_eV": 7.7}, "structure": {"cell": {"a": 4.951, "c": 7.315}, "sites": [["Si", "4a", 0, 0, 0], ["O", "8d", 0.0972, 0.25, 0.125]], "relaxed_in": "r²SCAN", "starting_structure": "a calculated one from the Materials Project"}, "ground_state": {"method": "r²SCAN", "program": "dft", "energy_above_hull_meV_per_atom": 6, "magnetic_order": "none"}, "notes_on_the_results": {"notes": ["The bands are r²SCAN's, corrected by a fit to HSE06's own levels at 60 k-points. Near the edges the fit misses a point that is left out of it by about 1 meV, on average.", "The bands have a gap of 7.70 eV, against a gap of 6.54 eV in r²SCAN with spin–orbit coupling.", "Within 0.3 eV of their top, the valence bands have maxima at Γ (one valley, shared by 2 bands).", "The highest power factor is sought among the dopings of 10¹⁷ to 10²¹ per cm³ that give the coefficient the carriers' own sign, and leave the Fermi level within 0.5 eV of the gap. At 300, 600 and 900 K it is still rising at one of those limits.", "The remaining notes are on the crystal's structure and ground state.", "The crystal lies 6 meV per atom above another structure of this formula, a measured one (COD 9005017) in space group P3_221."], "on_the_method": {"known_error": "In our only tests with gaps over 1 eV in r²SCAN, on three oxides and TiCoSb, whose gaps reach 2.2 eV, it fell short of all 14 measured coefficients, typically by a third."}}, "run_times": {"this_property": ["r²SCAN+SOC single point with band energies, 4 runs (6 atoms, 5×5×5 k-mesh): from 7 s (bands at 12 k-points) to 14 s (bands at 53 k-points) on 4 vCPUs (AMD EPYC), summing to 44 s.", "Gaussian-process model of a hybrid's correction to the bands, 3 runs: 1 to 2 s each on 4 vCPUs (AMD EPYC), summing to 4 s.", "HSE06+SOC single point with band energies, 2 runs (6 atoms, 75 k-points, light settings): 29 s (bands at 20 k-points) and 40 s (bands at 28 k-points) on 16 vCPUs (AMD EPYC).", "BoltzTraP2, band interpolation and Boltzmann transport (6 atoms, 10 bands, 95 irreducible k-points): 7 s on 4 vCPUs (AMD EPYC).", "BoltzTraP2, band interpolation and search for valleys (6 atoms, 10 bands, 95 irreducible k-points): 4 s on 4 vCPUs (AMD EPYC).", "Together these used 22 vCPU-minutes."]}}